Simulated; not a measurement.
{"formula": "YAsO4", "space_group": "I4_1/amd", "property": "point defect", "of": {"defect": "Y on As's site"}, "method": {"name": "r²SCAN supercell at one k-point, searched from several starting structures in PBEsol, relaxed in VASP, given its energies by single points in our DFT code, corrected for its size, and set against HSE06's band edges", "program": "VASP 6.6.1 for the supercells' structures, with our DFT code for their energies, our DFT code for the band edges and the permittivity, and pydefect 0.10.1 for the correction", "known_error": "This sort of defect wasn't checked systematically, but donors' levels deeper than 0.1 eV were 0.4 eV from measured ones on average, and anion vacancies' 0.6 eV, and localised holes were up to 0.8 eV too deep; formation energies were 0.5 eV off for Schottky and Frenkel pairs, nearly all in halides, and a like calculation of neutral oxygen vacancies was 0.8 eV off. All those tests but the oxygen vacancies' had VASP's energies for the supercells, and not our DFT code's. The cells weren't relaxed again in our DFT code, which would usually change the energies only slightly. A capture's relaxation and emission peak are more sensitive to that."}, "notes": ["Charges from +4 to −2 were calculated, in a supercell of 48 atoms whose images lie 9.5 Å apart. There, at one mean-value k-point, away from Γ, VASP relaxed 31 defect structures with PBEsol, and then, with r²SCAN, the best at each charge that the defect held. A relaxation stops, often at its first step in the second functional, once it is predicted to gain under 4 meV more in the first or 8 meV in the second, and that gain is counted. One that runs out of steps may have up to 50 meV left. The size correction (after Kumagai and Oba) uses a static permittivity of 8.9 to 10.2 by axis.", "The remaining notes are on the crystal's structure and ground state.", "The gap in r²SCAN is typically 20 to 30% too narrow, by our tests."], "caution": "Some of these results are doubtful; see the notes after them.", "structure": {"origin_choice": 2, "cell": {"a": 7.067, "c": 6.297}, "sites": [["Y", "4a", 0, 0.75, 0.125], ["As", "4b", 0, 0.25, 0.375], ["O", "16h", 0, 0.0686, 0.2008]], "relaxed_in": "r²SCAN", "starting_structure": "a calculated one from the Materials Project"}, "values": {"host_band_gap_eV": 6.11, "stable_charges": null, "transition_levels": [{"charges": "+4/+3", "above_valence_band_eV": 0.09, "below_conduction_band_eV": 6.02}, {"charges": "+3/+2", "above_valence_band_eV": 1.01, "below_conduction_band_eV": 5.1}, {"charges": "+2/+1", "above_valence_band_eV": 1.02, "below_conduction_band_eV": 5.09}, {"charges": "+1/0", "above_valence_band_eV": null, "below_conduction_band_eV": null}, {"charges": "0/-1", "above_valence_band_eV": null, "below_conduction_band_eV": null}, {"charges": "-1/-2", "above_valence_band_eV": 2.75, "below_conduction_band_eV": 3.36, "kind": "hole localised at the defect"}], "formation_energy_with_fermi_level_at_valence_band_top_eV": {"+4": null, "+3": 0.98, "+2": 1.99, "+1": 3.0, "0": null, "-1": 7.56, "-2": 10.31}, "formation_energy_with_fermi_level_in_mid_gap_eV": 4.2, "growth_for_these_energies": {"favours_the_defect": "most", "chemical_potentials_from_elements_at_0_K_eV": {"Y": -8.03, "As": -3.3}, "in_equilibrium_with": ["O₂ gas at 1000 K and 1 bar", "solid Y₂O₃ from the Materials Project"]}, "opposite_growth": {"chemical_potentials_from_elements_at_0_K_eV": {"Y": -9.81, "As": -1.51}, "in_equilibrium_with": ["solid AsO₂ from the Materials Project"], "adds_to_formation_energy_eV": 3.57}, "unpaired_electrons": {"+4": 0, "+3": 1, "+2": 0, "+1": 1, "0": 0, "-1": 1, "-2": 0}, "capture_of_a_carrier": {"charge_before": -1, "captures": "electron", "zero_phonon_line_eV": 3.36, "relaxation_energy_eV": 1.12, "mean_phonon_energy_meV": 46, "huang_rhys_factor": 24.4, "classical_barrier_to_nonradiative_capture_eV": 1.11, "emission_peak_if_radiative_eV": 2.24, "emission_width_at_300_K_eV": 0.64}}, "ground_state": {"method": "r²SCAN", "program": "our DFT code", "energy_above_hull_meV_per_atom": 0, "magnetic_order": "none"}, "notes_on_the_results": {"notes": ["Aligned by the mean electrostatic potential, HSE06's valence-band top lies 0.83 eV below r²SCAN's, and its conduction-band bottom 0.43 eV above r²SCAN's, whose gap is 4.85 eV with the supercell's settings. Unless it is said below, a deep level stays put while those edges move, so its depth changes by that edge's shift.", "The formation energies and levels are from single points in our DFT code with r²SCAN, at the same k-point, on the structures that VASP relaxed: the perfect cell's and the defect's at charges of +4, +3, +2, +1, 0, −1 and −2, and also as the trapped hole distorts it. The elements' energies are our DFT code's too, as the chemical potentials are. The structures, the spins, the orbitals that decide which states count and the relaxation that follows a capture are VASP's. So are r²SCAN's own gap and band edges above, and the energy by which the perfect crystal traps a carrier, which therefore compares only roughly with the energies here.", "The charges' crossing (+1/−2) lies 2.44 eV above the valence-band top. At the level (−1/−2) the hole is localised on a single O (one with 3 Y neighbours). Its energy is taken from the orbital that it empties, in the distorted cell with that orbital filled, since r²SCAN would spread it out, and moves with the valence-band top from r²SCAN to HSE06.", "At a charge of −2, it has 4 O at 2.06 Å, where As had 4 O at 1.69 Å. At a charge of +1, with one unpaired electron and 90% of the atoms' spin on two O, it has 5 O at 2.05 to 2.41 Å, where As had 4 O at 1.69 Å (of which 1 O is now 2.51 Å away), and lies 1.5 Å off the site, and one O atom has moved 1.7 Å off its site, and two O have formed a bond of 1.35 Å. At a charge of +2, it has 5 O at 2.00 to 2.39 Å, where As had 4 O at 1.69 Å (of which 1 O is now 2.65 Å away), and lies 1.8 Å off the site, and one O atom has moved 1.7 Å off its site, and two O have formed a bond of 1.36 Å. At a charge of +3, with one unpaired electron and 81% of the atoms' spin on two O, it has 4 O at 2.00 to 2.30 Å, where As had 4 O at 1.69 Å (of which 2 O are now 2.60 to 2.82 Å away), and lies 2.1 Å off the site, and one O atom has moved 1.9 Å off its site, and two O have formed a bond of 1.31 Å. At a charge of +4, it has 8 O at 2.26 to 2.47 Å, where As had 4 O at 1.69 Å, and lies 2.0 Å off the site, and 2 O atoms have moved 1.5 Å off their sites, and two O have formed a bond of 1.41 Å. At a charge of −1 the defect has the localised hole. 77% of its orbital is on one O. The O's 3 bonds to Y, of 2.06 to 2.22 Å, lengthen by between 0.10 and 0.16 Å.", "At a charge of −1 the defect can capture an electron from the conduction-band bottom, which frees 3.36 eV. The atoms then move, by 3.0 amu^½ Å in mass-weighted distance, and give 1.12 eV to phonons, so the emission peaks at 2.24 eV. Of that relaxation, 0.41 eV is the correction for the cell's size, mostly for the ions' polarisation beyond it. The motion and its forces are only those within the cell. By the forces that set off that motion, the phonons' mean energy is 46 meV, and so the Huang–Rhys factor is 24. That makes the band 0.54 eV wide at half its height in the cold, and 0.64 eV at 300 K. The two states' parabolas cross 1.1 eV up, which is the classical barrier to capture without light. Any error in HSE06's gap passes into these energies. Stiff modes rule the phonons' mean energy, so the Huang–Rhys factor is a lower bound. The electron is taken from its band's edge, though by this method it first traps itself in this crystal, by 0.84 eV, which would lower the zero-phonon line by as much. In our tests in GaN, this method's emission peaks were 0.15 to 0.9 eV too low.", "That near the valence-band top, and at so high a charge, (+4/+3) may not lie in the gap at all, given the error of the correction for the cell's size.", "The closed shell at a charge of 0 came out unstable beside a stable open one, from whose structure it wasn't started. So a lower form or spin of it may have been missed, and its energy and levels aren't settled. By this method a hole also traps itself in the perfect crystal, by 0.55 eV, so no more than the rest of its depth binds it to the defect.", "These numbers aren't settled, and are only for information. The charges that came out stable are +4, +3, +2, +1, −1 and −2. With the Fermi level at the valence-band top, the formation energy came out at 5.88 eV at a charge of 0. Counted from the valence-band top, the runs put the level (+1/−1) at 2.28 eV.", "O₂ is taken as no richer than at 1000 K and 1 bar, and all else is at 0 K. With the Fermi level less than 0.96 eV below the conduction-band bottom its energy is below zero, so it would form until it had pushed the Fermi level back. The supercell's shape and volume were held, and the strain around this Y reaches its images, so the formation energies may be too high or too low.", "The size correction reaches 3.4 eV, so the energy at a charge of +4 and +3 is less sure. The level (+4/+3) lies inside r²SCAN's own valence band, and would leave the gap if it moved with that edge to HSE06's. By this method, the last hole at a charge of +4 is bound hardly more deeply, if at all, than one that traps itself in the perfect crystal, which gains 0.55 eV with its self-interaction avoided. So it may belong or pass to the host, and that charge may not be stable. The charge +2 is stable by only 0.01 eV, which is within this method's error, so it may not be stable at all. Its structure at a charge of 0 isn't described here, and may differ by bonds that are broken or made. At a charge of +3 and +4 it has moved so far that it is really an interstitial beside a vacancy. This Y has no valence electron left to give once the defect's charge is −2, so at +2 and +4 the further holes are on the host's atoms. Only the nearest neighbours are listed, so longer bonds may be left out. Where Y has a partly filled d shell, its levels are less sure, since r²SCAN misplaces such a shell. HSE06 often makes so wide a gap too narrow, by a few tenths of an eV or, in the widest, by over 2 eV, so levels may lie further from one edge or both than is given, and one just inside the true gap may be missed. The edges' error also passes into the formation energies of charged states, and of those with a shallow or localised carrier.", "At one or more charges, the potentials at the distant atoms, on which the correction for the supercell's size is aligned, disagree among themselves. So that correction is unusually uncertain there, and the values that it's likeliest to spoil aren't given."]}, "run_times": {"this_property": ["Our DFT code, r²SCAN single point, 10 runs: from 3 s (12 atoms, 4×4×4 k-mesh) to 1.8 min (48 atoms, 1 k-point, spin-polarised, charged cell) on 4 vCPUs (Intel Xeon), summing to 6.7 min.", "Our DFT code, HSE06 single point with band energies (12 atoms, 32 k-points, bands at 2 k-points): 23 s on 16 vCPUs (AMD EPYC).", "Our DFT code, r²SCAN single point with band energies (12 atoms, 5×5×5 k-mesh, bands at 4 k-points): 7 s on 4 vCPUs (AMD EPYC).", "Our DFT code, r²SCAN DFPT Γ-point phonons, permittivity and Born charges with their ground state (12 atoms, 4×4×4 k-mesh, further k-points of its own for the field's response): 17 s on 16 vCPUs (AMD EPYC).", "pydefect, finite-size charge corrections, 39 runs: 1 to 3 s each on 4 vCPUs, summing to 84 s.", "Our DFT code, r²SCAN single point with band energies (12 atoms, 5×5×5 k-mesh, bands at 14 k-points): 17 s on 4 vCPUs (Intel Xeon).", "Its runs, timed or not, include those on the perfect crystal, and any on an element, but not those behind its hull of competing phases."]}}